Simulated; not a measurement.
{"formula": "Zr3PtAl3Ge2", "space_group": "P-62m", "property": "electric field gradients and quadrupole couplings", "method": {"name": "r²SCAN", "program": "dft", "known_error": "These runs use's own PAW data, which differ from the ground state's."}, "notes": ["The gradients are for atoms at rest. Vzz is the tensor's principal value of largest size. A coupling is the size of eQVzz/h, for the isotope's tabulated quadrupole moment Q (Stone, IAEA, INDC(NDS)-0833, 2021).", "Spin–orbit coupling is left out, which can move the gradients at and beside Pt. In our tests it moved some heavy elements' by next to nothing, and Bi's in Bi₂Se₃ by over half.", "We haven't compared a gradient at Pt with measurement, so the known error doesn't cover it."], "caution": "Some of these results are doubtful; see the notes after them.", "values": {"sites": {"Zr": {"Vzz_1e21_V_per_m2": -2.46, "asymmetry": 0.55, "isotope": "91Zr", "quadrupole_coupling_size_MHz": 10.5, "highest_NQR_line_MHz": 2.99}, "Pt": {"Vzz_1e21_V_per_m2": -4.22, "asymmetry": 0.0, "Vzz_axis": "along c"}, "Al": {"Vzz_1e21_V_per_m2": -1.8, "asymmetry": 0.06, "isotope": "27Al", "quadrupole_coupling_size_MHz": 6.37, "highest_NQR_line_MHz": 1.91}, "Ge": {"Vzz_1e21_V_per_m2": -6.3, "asymmetry": 0.0, "isotope": "73Ge", "quadrupole_coupling_size_MHz": 29.8, "highest_NQR_line_MHz": 4.97}}}, "structure": {"cell": {"a": 6.843, "c": 3.902}, "sites": [["Zr", "3f", 0.4053, 0, 0], ["Pt", "1a", 0, 0, 0], ["Al", "3g", 0.7565, 0, 0.5], ["Ge", "2d", "1/3", "2/3", 0.5]], "relaxed_in": "r²SCAN", "starting_structure": "a calculated one from the Alexandria database"}, "ground_state": {"method": "r²SCAN", "program": "dft", "energy_above_hull_meV_per_atom": 82, "magnetic_order": "none"}, "notes_on_the_results": {"notes": ["By Löwdin's projections in the DFT code, Pt's d orbitals hold 8.97 electrons, and dxy + dx²−y² − (dxz + dyz)/2 − dz² is −0.02, with z along the axis of Vzz. These counts move charge from anions to cations, so they compare only between sites with like neighbours, and to about 0.03 electron. A positive imbalance makes Vzz more positive, but uneven p orbitals, which aren't counted, often outweigh it.", "The gradient at Pt is what is left of large parts that cancel.", "At Zr, Al and Ge, a coarser mesh of k-points may change the gradient by up to a quarter, or by 0.04 × 10²¹ V/m² where it is small."]}, "run_times": {"this_property": ["r²SCAN single point with electric field gradients (9 atoms, 3,024 k-points): 63 s on 4 vCPUs (Intel Xeon).", "r²SCAN single point with electric field gradients on a coarser k-mesh as a check (9 atoms, 1,600 k-points): 54 s on 4 vCPUs (Intel Xeon).", "r²SCAN single point (9 atoms, 832 k-points): 30 s on 4 vCPUs (AMD EPYC).", "Together these used 9.8 vCPU-minutes."]}}